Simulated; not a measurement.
{"formula": "Cu3Ga3SiSe8", "space_group": "P-4", "property": "band gap under pressure", "method": {"name": "r²SCAN, from cells of slightly less and more volume with the shape and atoms relaxed, at 0 K", "program": "dft", "known_error": "In our tests of r²SCAN on nine mostly stiff crystals without moments, the gap's dE/d ln V was on average 1.0 eV from the measured one and its dE/dP 7 meV per GPa, though a soft crystal's error per GPa can be many times that."}, "notes": ["The remaining notes are on the crystal's structure and ground state.", "r²SCAN puts Cu's and Ag's filled d levels too high, so such a compound's gap is typically 0.6 to 1.1 eV too narrow, and can close."], "values": {"gap_slope_with_pressure_meV_per_GPa": 87.4, "gap_slope_with_log_volume_eV": -5.07, "least_direct_gap_slope_with_log_volume_eV": -5.07, "hydrostatic_bulk_modulus_GPa": 57.9}, "structure": {"cell": {"a": 5.612, "c": 10.688}, "sites": [["Cu", "1a", 0, 0, 0], ["Cu", "2g", 0, 0.5, 0.2611], ["Ga", "1c", 0.5, 0.5, 0], ["Ga", "2g", 0, 0.5, 0.7418], ["Si", "1b", 0, 0, 0.5], ["Se", "4h", 0.2479, 0.2488, 0.3895], ["Se", "4h", 0.247, 0.7483, 0.1297]], "relaxed_in": "r²SCAN", "starting_structure": "a calculated one from the Materials Project"}, "ground_state": {"method": "r²SCAN", "program": "dft", "energy_above_hull_meV_per_atom": 6, "band_gap_eV": 1.21, "magnetic_order": "none"}, "notes_on_the_results": {"notes": ["With 2% less and more volume (steps of 0.02 in ln V), and the shape and atoms relaxed, the pressure changes by +1.21 and −1.11 GPa, which is a bulk modulus of 57.9 GPa. Each 1% of volume changes a by 0.36% and c by 0.28%.", "The r²SCAN gap changes by +103 meV when squeezed and by −100 meV when stretched, so dE/d ln V is −5.07 eV and dE/dP is 87.4 meV per GPa.", "The gap stays direct, so the least direct gap has nearly the same slope."]}, "run_times": {"this_property": ["r²SCAN relaxation in a fixed cell, 5 runs (15 atoms, 128 k-points): from 14 s (1 step) to 35 s (5 steps) on 16 vCPUs (AMD EPYC), summing to 2.0 min.", "r²SCAN single point with band energies (15 atoms, 36 k-points, bands at 16 k-points): 21 s on 4 vCPUs (AMD EPYC).", "r²SCAN single point with band energies, 2 runs (15 atoms, 36 k-points, bands at 52 k-points): 14 to 15 s each on 16 vCPUs (AMD EPYC).", "Together these used 41 vCPU-minutes."]}}